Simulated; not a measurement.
{"formula": "Ba2CaPd3O6", "space_group": "Fmmm", "property": "point defect", "of": {"defect": "interstitial H"}, "method": {"name": "r²SCAN supercell at one k-point, searched from several starting structures in PBEsol, relaxed in VASP, given its energies by single points in our DFT code, corrected for its size, and set against HSE06's band edges", "program": "VASP 6.6.1 for the supercells' structures, with our DFT code for their energies, our DFT code for the band edges and the permittivity, our DFT code for the search for higher spins, and pydefect 0.10.1 for the correction", "known_error": "This sort of defect wasn't checked systematically, but donors' levels deeper than 0.1 eV were 0.4 eV from measured ones on average, and anion vacancies' 0.6 eV; formation energies were 0.5 eV off for Schottky and Frenkel pairs, nearly all in halides, and a like calculation of neutral oxygen vacancies was 0.8 eV off. All those tests but the oxygen vacancies' had VASP's energies for the supercells, and not our DFT code's. For those energies the cells weren't relaxed again in our DFT code, which would usually change the energies only slightly. A capture's relaxation and emission peak are more sensitive to that."}, "notes": ["Charges from +1 to −3 were calculated, in a supercell of 96 atoms whose images lie 11.5 Å apart. There, at one mean-value k-point, away from Γ, VASP relaxed 19 defect structures with PBEsol, and then, with r²SCAN, the best at each charge that the defect held. A relaxation stops, often at its first step in the second functional, once it is predicted to gain under 4 meV more in the first or 8 meV in the second, and that gain is counted. One that runs out of steps may have up to 50 meV left. The size correction (after Kumagai and Oba) uses a static permittivity of 12 to 67 by axis.", "The remaining notes are on the crystal's structure and ground state.", "In our tests on compounds of Rh, Ir, Pd, Pt or Au with oxygen or a halogen, the gap in r²SCAN was typically 30 to 50% narrower than HSE06's, which may itself be too wide."], "caution": "Some of these results are doubtful; see the notes after them.", "structure": {"cell": {"a": 8.768, "b": 11.472, "c": 15.015}, "sites": [["Ba", "8f", 0.25, 0.25, 0.25], ["Ba", "8h", 0, 0.2319, 0], ["Ca", "8i", 0, 0, 0.3291], ["Pd", "8g", 0.3257, 0, 0], ["Pd", "16n", 0.1584, 0, 0.1516], ["O", "16m", 0, 0.1175, 0.1947], ["O", "32p", 0.1875, 0.1171, 0.3986]], "relaxed_in": "r²SCAN", "starting_structure": "a measured one from the Crystallography Open Database"}, "values": {"host_band_gap_eV": 3.06, "stable_charges": [1, 0, -1], "further_charges_may_be_stable": true, "transition_levels": [{"charges": "+1/0", "above_valence_band_eV": 1.77, "below_conduction_band_eV": 1.29}, {"charges": "0/-1", "above_valence_band_eV": 2.32, "below_conduction_band_eV": 0.74}], "formation_energy_with_fermi_level_at_valence_band_top_eV": {"+1": -0.3, "0": 1.47, "-1": 3.79}, "formation_energy_with_fermi_level_in_mid_gap_eV": 1.23, "growth_for_these_energies": {"favours_the_defect": "most", "chemical_potentials_from_elements_at_0_K_eV": {"H": -1.16}, "in_equilibrium_with": ["elemental Pd", "solid CaPd₃O₄ from the Materials Project", "solid CaO from the Materials Project", "solid Ba(OH)₂ from the Materials Project"]}, "unpaired_electrons": {"+1": 0, "0": 1, "-1": null}, "capture_of_a_carrier": {"charge_before": 0, "captures": "hole", "zero_phonon_line_eV": 1.77, "relaxation_energy_eV": null, "mean_phonon_energy_meV": null, "huang_rhys_factor": null, "classical_barrier_to_nonradiative_capture_eV": null, "emission_peak_if_radiative_eV": null, "emission_width_at_300_K_eV": null}}, "ground_state": {"method": "r²SCAN", "program": "our DFT code", "energy_above_hull_meV_per_atom": 0, "magnetic_order": "none"}, "notes_on_the_results": {"notes": ["Aligned by the mean electrostatic potential, HSE06's valence-band top lies 0.81 eV below r²SCAN's, and its conduction-band bottom 0.57 eV above r²SCAN's, whose gap is 1.68 eV with the supercell's settings. Unless it is said below, a deep level stays put while those edges move, so its depth changes by that edge's shift.", "The formation energies and levels are from single points in our DFT code with r²SCAN, at the same k-point, on the structures that VASP relaxed: the perfect cell's and the defect's at charges of +1, 0, −1, −2 and −3. The elements' energies are our DFT code's too, as the chemical potentials are. The structures, the spins, the orbitals that decide which states count and the relaxation that follows a capture are VASP's. So are r²SCAN's own gap and band edges above, and the energy by which the perfect crystal traps a carrier, which therefore compares only roughly with the energies here.", "At a charge of +1, it has 1 O at 0.99 Å. At a charge of 0, with one unpaired electron and 66% of the atoms' spin on one Pd, it has 1 O at 0.98 Å. At a charge of −1, with two unpaired electrons and 68% of the atoms' spin on two Pd, it has 1 O at 0.98 Å. At a charge of −3, it has 2 Pd at 1.69 Å.", "From H₂ gas at 1000 K and 1 bar, whatever else that would form, H⁺ costs −0.75 eV with the Fermi level at the valence-band top.", "Where a closed shell's last filled and first empty orbitals lay close in energy and were at least partly localised, our DFT code relaxed it in r²SCAN both without spin and as a triplet. For the charge of −1, where they lay 0.44 eV apart, the triplet was then relaxed in VASP too, and there it lies 0.13 eV lower than the closed shell, and so takes its place. So the spin at −1 is unsure in r²SCAN. For the charge of −3, where they lay 0.36 eV apart, the triplet lies 0.06 eV higher than the closed shell. So the spin at −3 is unsure in r²SCAN. No state with opposed spins and no net moment was sought.", "At a charge of 0 the defect can capture a hole from the valence-band top, which frees 1.77 eV. The energy that the atoms then give to phonons is uncertain, since before they move the captured carrier may lie partly in a band, so it isn't given, and nor is what follows from it. Any error in HSE06's gap passes into these energies. The hole is taken from its band's edge, though by this method it first traps itself in this crystal, by perhaps 0.30 eV, which would lower the zero-phonon line by as much.", "In r²SCAN the lowest state at a charge of −1 came from the proton's own structure, and lies 0.63 eV below the best from the other starting structures. From +1 to that state the H stays bonded to O, and one Pd–O bond lengthens from 2.14 to 2.56 Å.", "A charge more negative than −1 would be unusual for this defect, and isn't counted. Its last electrons may be trapped on the host's atoms beside it. H is bonded at −1 as it is at +1, so it isn't a hydride there, and the two electrons are on the host. Whether a charge more negative than −1 is stable isn't known, since that turns on an energy that this method can't give.", "These numbers aren't settled, and are only for information. With the Fermi level at the valence-band top, the formation energy came out at 6.68 eV at a charge of −2 and 9.45 eV at −3. Counted from the valence-band top, the runs put the level (−1/−3) at 2.83 eV.", "H₂ and O₂ are taken as no richer than at 1000 K and 1 bar, and all else is at 0 K. Steam and hydrogen's other gaseous compounds are counted only as solids at 0 K, so in a crystal that hydrogen reduces easily the true formation energy is higher. With the Fermi level less than 0.30 eV above the valence-band top its energy is below zero, so it would form until it had pushed the Fermi level back.", "By this method, the last electron at a charge of −1 is bound hardly more deeply, if at all, than one that traps itself in the perfect crystal, which gains 0.82 eV with its self-interaction avoided. So it may belong or pass to the host, and that charge may not be stable. Each charge's spin was chosen at a k-point that splits degenerate levels, and in PBEsol unless another came close there or a triplet was run as above, so a higher one may be the true one. Only its likeliest places were calculated, so a lower one may have been missed. Only the nearest neighbours are listed, so longer bonds may be left out. In such a compound of Pd, HSE06's gap may be too wide as well as too narrow, and the levels' depths err with it. The edges' error also passes into the formation energies of charged states, and of those with a shallow or localised carrier."]}, "run_times": {"this_property": ["Our DFT code, r²SCAN single point (24 atoms, 32 k-points): 20 s on 4 vCPUs (Intel Xeon).", "Our DFT code, HSE06 single point with band energies (24 atoms, 32 k-points, bands at 5 k-points): 2.7 min on 16 vCPUs (AMD EPYC).", "Our DFT code, r²SCAN single point with band energies (24 atoms, 63 k-points, bands at 4 k-points): 27 s on 4 vCPUs (Intel Xeon).", "Our DFT code, r²SCAN DFPT Γ-point phonons, permittivity and Born charges with their ground state (24 atoms, 45 k-points, further k-points of its own for the field's response): 1.9 min on 16 vCPUs (AMD EPYC).", "Our DFT code, r²SCAN DFPT Γ-point phonons with their ground state (24 atoms, 189 k-points): 3.7 min on 16 vCPUs (AMD EPYC).", "pydefect, finite-size charge corrections, 27 runs: 2 to 4 s each on 4 vCPUs, summing to 63 s.", "Our DFT code, r²SCAN relaxation of a supercell's atoms, to compare its spins, 3 runs (97 atoms, 1 k-point): from 3.3 min (3 steps) to 18 min (spin-polarised, 10 steps) on 4 vCPUs, summing to 27 min.", "Our DFT code, r²SCAN relaxation of a supercell's atoms, to compare its spins (97 atoms, 1 k-point, spin-polarised, 7 steps): 6.3 min on 16 vCPUs (Intel Xeon).", "Our DFT code, r²SCAN single point, 6 runs (1 k-point): from 45 s to 2.2 min (both of those: 97 atoms, charged cell) on 4 vCPUs (Intel Xeon), summing to 9.9 min.", "Its runs, timed or not, include those on the perfect crystal, and any on an element, but not those behind its hull of competing phases."]}}